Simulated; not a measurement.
{"formula": "La3ZrZn4", "space_group": "P4/mmm", "property": "magnetic ground state among collinear orders", "method": {"name": "r²SCAN", "program": "dft", "known_error": "On metals with no moment on V to Ni or in an f shell in our tests, it told rightly whether a magnet has a net moment or is an antiferromagnet in 4 of 7, gave moments to 7 of 18 that have no magnetic order, and made weak magnets' moments several times too large."}, "notes": ["The moments are spins alone, and a site's is that within a sphere whose radius is about 0.4 of its atom's shortest bond.", "A label such as La2 counts that element's sites, in the structure's order."], "caution": "Some of these results are doubtful; see the notes after them.", "values": {"magnetic_order": "antiferromagnetic", "kind_of_order_is_decided_in_this_method": true, "net_moment_μB_per_formula_unit": 0.0, "site_moments_μB": {"La2": [0.05, -0.05], "Zr": [0.23, -0.23]}, "list_of_orders": [{"order": "the ground state's order (spins opposed in all of the Zr–Zr pairs at 3.58 Å)", "energy_meV_per_magnetic_atom": -9.4}, {"order": "parallel spins (no moment on Zr)", "energy_meV_per_magnetic_atom": 0}, {"order": "no moments", "energy_meV_per_magnetic_atom": 0.8}]}, "structure": {"cell": {"a": 3.602, "c": 14.854}, "sites": [["La", "1a", 0, 0, 0], ["La", "2g", 0, 0, 0.2669], ["Zr", "1b", 0, 0, 0.5], ["Zn", "2h", 0.5, 0.5, 0.1325], ["Zn", "2h", 0.5, 0.5, 0.4055]], "relaxed_in": "r²SCAN", "starting_structure": "a calculated one from the Alexandria database"}, "ground_state": {"method": "r²SCAN", "program": "dft", "energy_above_hull_meV_per_atom": 48}, "notes_on_the_results": {"notes": ["By their coarse meshes of k-points, the list's energies can be several meV off.", "Spins are opposed in all of the Zr–Zr pairs at 3.60 Å and in none at 5.09 Å. The spins form alternating (110) layers, 2.5 Å apart. DFT often gives a metal weak moments that the real one lacks, so this one's may not be real.", "This is the lowest state found from nine collinear starts. The list's distances and energies, per Zr, are from rougher runs with fewer k-points, on the structure relaxed from parallel spins. With the two compared states relaxed and with the full k-points, this state lies 11.5 meV per Zr below parallel spins."]}}